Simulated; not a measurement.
{"material": "amorphous SiO₂ on InGaAs₂", "family": "amorphous oxides melted in DFT on cubic channels", "design": {"channel": "InGaAs2", "host": "Si", "guest": null, "share": 0.4, "nitrogen": 0}, "what": "one periodic stack of amorphous SiO₂ and InGaAs₂(001), with two interfaces", "formula": "Ga24In24As40O118Si53", "method": "A stack is periodic, with two abrupt interfaces on InGaAs₂(001), and has no native oxide, interlayer, hydrogen or fixed charge. Both of the channel's faces end in Ga and In. The insulator has just enough extra anions to take the electrons of the faces' cut bonds. The channel is an unstrained, ordered cell of eight atoms, and not a random alloy. The insulator was first melted and quenched between the faces by the learned potential PET-MAD. It was melted again by Langevin dynamics in r²SCAN (420 eV, Γ point, steps of 3 fs, every mass set to 25 u), for 3.6 ps at 4500 K, and cooled over 8.1 ps. The channel was held as the potential had left it, and its outer three planes were freed below 1100 K. Then r²SCAN relaxed it for up to about eight steps at one k-point, with the channel's inner planes held, and lined up the two sides by the potentials at their atoms. The insulator's edges are medians over 6 cells of the glass alone, which PET-MAD quenched and r²SCAN relaxed. They are from PBE0 with 1/ε∞ of exact exchange, in one snapshot of PET-MAD's zero-point and 300 K vibrations. The channel's edges are HSE06's at r²SCAN's lattice, with the valence edge raised as spin–orbit coupling raises r²SCAN's. The code is our DFT code, but for the channel's lattice and spin–orbit shift and the glass's ε∞, which are VASP's.", "check_against_measurements": {"summary": "This method failed its check, on eight pairs whose measured values were already known, all by internal photoemission in one group. The insulator's conduction edge over the channel's valence edge was 0.46 eV off about its mean miss (root mean square), where 0.35 was asked. The same stacks gave about 0.6 without the DFT melt, and one value for every pair would give 0.22. The edge lay 0.4 eV too low on silicon, on average, with ZrO₂'s 0.9 eV too low, and 0.4 eV too high on Ge and GaAs. Barriers for holes weren't scored. The channel's gap, which the barrier for electrons subtracts, is unchecked, as are the density, the permittivity and the bonds.", "properties": {}}, "caveats": ["The channel's faces keep much of the shape that the potential gave them. In trials, about three quarters of silicon's bonds to the insulator outlasted the DFT melt, and a third of Ge's and GaAs's. A silica-rich glass may melt only in part, as half or more of a silica layer's bonds outlasted it too.", "A stack has a gap if r²SCAN gives it over 0.3 eV at its one k-point. The others are averaged in, and the mean is unsound if they are the majority.", "By our own rule, a cell is partly crystallised if its cations' strongest Bragg peak is over half a perfect crystal's. Glassy ones have 0.15 to 0.4 of it, and some lie between.", "The hybrid's gaps of these glasses can miss those of real films by about 2 eV either way. Silica's is 9.9 eV against a measured 8.9 (Afanas'ev and Stesmans, 2000)."], "this_stack": {"electron_barrier_ev": 4.1, "hole_barrier_ev": 5.209, "r2scan_gap_at_one_k_point_ev": 0.097}, "mean_of_all_stacks": {"electron_barrier_ev": 4.566, "hole_barrier_ev": 4.743, "percent_with_a_gap": 75.0}, "partly_crystallised": false, "strongest_bragg_peak_of_the_cations": 0.192, "mean_atom_of_the_channel_faces": {"bonds_to_insulator_anions": 2.188, "bonds_to_insulator_cations": 0.062, "bonds_along_the_face": 0.0, "share_with_under_four_bonds": 0.062}, "largest_force_left_ev_angstrom": 0.105, "without_the_dft_melt": {"electron_barrier_ev": 4.259, "hole_barrier_ev": 5.05}, "share_of_face_bonds_that_outlasted_the_dft_melt": 0.39, "share_of_insulator_bonds_that_outlasted_it": 0.61, "oxygen_oxygen_bonds": 0, "structure_from_learned_potential": {"lattice_angstrom": [[11.782, 0.0, 0.0], [0.0, 11.782, 0.0], [0.0, 0.0, 33.863]], "sites_fractional": [["Ga", 0.0136, 0.0239, 0.439], ["In", 0.2506, 0.2428, 0.4433], ["Ga", 0.0085, 0.4881, 0.4342], ["In", 0.2505, 0.7638, 0.4255], ["Ga", 0.4871, 0.9662, 0.4272], ["In", 0.7769, 0.313, 0.4378], ["Ga", 0.5201, 0.5002, 0.4236], ["In", 0.717, 0.7264, 0.4412], ["As", 0.1243, 0.3624, 0.3927], ["As", 0.3935, 0.1321, 0.3952], ["As", 0.0987, 0.883, 0.39], ["As", 0.3808, 0.6231, 0.3885], ["As", 0.6268, 0.3709, 0.3843], ["As", 0.884, 0.1407, 0.3975], ["As", 0.62, 0.8602, 0.3867], ["As", 0.8908, 0.6343, 0.3969], ["Ga", 0.0002, 0.2478, 0.3488], ["In", 0.2527, 0.0061, 0.3498], ["Ga", 0.9932, 0.7482, 0.348], ["In", 0.2451, 0.4946, 0.3475], ["Ga", 0.502, 0.2485, 0.3468], ["In", 0.7561, 0.0056, 0.3503], ["Ga", 0.4983, 0.7469, 0.345], ["In", 0.762, 0.5123, 0.3485], ["As", 0.1151, 0.125, 0.3044], ["As", 0.385, 0.375, 0.3044], ["As", 0.1151, 0.625, 0.3044], ["As", 0.385, 0.875, 0.3044], ["As", 0.6151, 0.125, 0.3044], ["As", 0.885, 0.375, 0.3044], ["As", 0.6151, 0.625, 0.3044], ["As", 0.885, 0.875, 0.3044], ["Ga", 0.0, 0.0, 0.2609], ["In", 0.25, 0.25, 0.2609], ["Ga", 0.0, 0.5, 0.2609], ["In", 0.25, 0.75, 0.2609], ["Ga", 0.5, 0.0, 0.2609], ["In", 0.75, 0.25, 0.2609], ["Ga", 0.5, 0.5, 0.2609], ["In", 0.75, 0.75, 0.2609], ["As", 0.1151, 0.375, 0.2174], ["As", 0.385, 0.125, 0.2174], ["As", 0.1151, 0.875, 0.2174], ["As", 0.385, 0.625, 0.2174], ["As", 0.6151, 0.375, 0.2174], ["As", 0.885, 0.125, 0.2174], ["As", 0.6151, 0.875, 0.2174], ["As", 0.885, 0.625, 0.2174], ["Ga", 0.0, 0.25, 0.174], ["In", 0.25, 0.0, 0.174], ["Ga", 0.0, 0.75, 0.174], ["In", 0.25, 0.5, 0.174], ["Ga", 0.5, 0.25, 0.174], ["In", 0.75, 0.0, 0.174], ["Ga", 0.5, 0.75, 0.174], ["In", 0.75, 0.5, 0.174], ["As", 0.1151, 0.125, 0.1305], ["As", 0.385, 0.375, 0.1305], ["As", 0.1151, 0.625, 0.1305], ["As", 0.385, 0.875, 0.1305], ["As", 0.6151, 0.125, 0.1305], ["As", 0.885, 0.375, 0.1305], ["As", 0.6151, 0.625, 0.1305], ["As", 0.885, 0.875, 0.1305], ["Ga", 0.0056, 0.0015, 0.0899], ["In", 0.2451, 0.258, 0.0835], ["Ga", 0.9933, 0.5007, 0.0892], ["In", 0.2574, 0.7493, 0.0863], ["Ga", 0.5017, 0.0023, 0.0848], ["In", 0.7547, 0.2477, 0.085], ["Ga", 0.4991, 0.5013, 0.0848], ["In", 0.7451, 0.7526, 0.0892], ["As", 0.087, 0.3787, 0.0403], ["As", 0.4096, 0.1521, 0.0395], ["As", 0.1282, 0.8939, 0.0456], ["As", 0.3805, 0.6266, 0.0379], ["As", 0.6459, 0.4024, 0.0443], ["As", 0.8962, 0.1162, 0.0448], ["As", 0.6103, 0.8662, 0.0447], ["As", 0.8883, 0.6345, 0.0492], ["Ga", 0.9909, 0.2235, 0.9927], ["In", 0.2418, 0.0522, 0.0068], ["Ga", 0.9899, 0.7748, 0.0112], ["In", 0.1942, 0.5441, 0.0053], ["Ga", 0.5476, 0.2951, 0.9961], ["In", 0.7791, 0.9629, 0.0073], ["Ga", 0.5157, 0.7436, 0.9947], ["In", 0.7466, 0.5594, 0.9957], ["O", 0.3717, 0.0292, 0.5951], ["O", 0.8725, 0.5249, 0.9559], ["O", 0.3961, 0.6091, 0.5092], ["O", 0.9238, 0.0804, 0.7481], ["O", 0.5057, 0.594, 0.8077], ["O", 0.3511, 0.9519, 0.6668], ["O", 0.1933, 0.3446, 0.7654], ["O", 0.8212, 0.8749, 0.8735], ["O", 0.6049, 0.8418, 0.7021], ["Si", 0.1356, 0.7944, 0.5289], ["Si", 0.8598, 0.0368, 0.5189], ["O", 0.7075, 0.5324, 0.8236], ["O", 0.198, 0.0239, 0.8752], ["O", 0.5935, 0.4226, 0.7678], ["Si", 0.0827, 0.9541, 0.8892], ["Si", 0.3144, 0.6318, 0.5467], ["O", 0.668, 0.7489, 0.8426], ["O", 0.4184, 0.4044, 0.5406], ["Si", 0.3372, 0.2929, 0.5386], ["Si", 0.8687, 0.1151, 0.9173], ["Si", 0.5145, 0.6553, 0.6044], ["O", 0.3101, 0.5136, 0.7909], ["Si", 0.9077, 0.5423, 0.6596], ["O", 0.3899, 0.2879, 0.7961], ["O", 0.0352, 0.8724, 0.8538], ["Si", 0.5921, 0.8282, 0.6553], ["Si", 0.3336, 0.026, 0.8596], ["Si", 0.9616, 0.9115, 0.5831], ["O", 0.1018, 0.6939, 0.98], ["O", 0.3031, 0.0082, 0.5199], ["O", 0.2591, 0.7578, 0.5457], ["Si", 0.9029, 0.5677, 0.9126], ["Si", 0.705, 0.1117, 0.843], ["O", 0.7766, 0.622, 0.5711], ["Si", 0.2784, 0.5774, 0.8882], ["Si", 0.6984, 0.2248, 0.5155], ["Si", 0.8207, 0.1545, 0.6663], ["Si", 0.4728, 0.491, 0.5082], ["O", 0.2634, 0.2883, 0.5792], ["Si", 0.9636, 0.42, 0.5825], ["O", 0.7895, 0.152, 0.8791], ["O", 0.7899, 0.6089, 0.8895], ["O", 0.3764, 0.5017, 0.9101], ["Si", 0.5832, 0.4804, 0.8115], ["Si", 0.3733, 0.8824, 0.7792], ["O", 0.3312, 0.6479, 0.8525], ["O", 0.5753, 0.9269, 0.4692], ["Si", 0.4738, 0.2531, 0.8327], ["O", 0.6068, 0.7242, 0.5716], ["O", 0.672, 0.2359, 0.5626], ["O", 0.1121, 0.5312, 0.4725], ["O", 0.6522, 0.101, 0.006], ["O", 0.3961, 0.401, 0.731], ["O", 0.7118, 0.7804, 0.6365], ["O", 0.9212, 0.6803, 0.6619], ["O", 0.8223, 0.201, 0.6219], ["Si", 0.9093, 0.8375, 0.8382], ["O", 0.5992, 0.6079, 0.4464], ["Si", 0.5952, 0.9349, 0.7376], ["Si", 0.0058, 0.9563, 0.672], ["Si", 0.4047, 0.0507, 0.5496], ["O", 0.6486, 0.9861, 0.849], ["Si", 0.0766, 0.4044, 0.8739], ["Si", 0.3623, 0.4007, 0.9417], ["O", 0.3412, 0.9137, 0.4483], ["O", 0.6891, 0.3349, 0.4895], ["O", 0.7738, 0.5158, 0.6579], ["Si", 0.761, 0.6453, 0.8445], ["O", 0.1479, 0.1889, 0.9718], ["O", 0.7662, 0.0522, 0.9438], ["Si", 0.2474, 0.9696, 0.479], ["O", 0.5198, 0.9794, 0.542], ["O", 0.541, 0.0366, 0.9409], ["O", 0.9168, 0.0271, 0.5628], ["Si", 0.9939, 0.5695, 0.7366], ["O", 0.576, 0.4713, 0.6904], ["O", 0.3003, 0.9329, 0.7422], ["O", 0.0674, 0.3499, 0.8309], ["Si", 0.3231, 0.3872, 0.7714], ["O", 0.2729, 0.1333, 0.7012], ["O", 0.4004, 0.9494, 0.892], ["O", 0.9008, 0.4106, 0.4579], ["O", 0.4978, 0.7348, 0.6425], ["O", 0.0719, 0.879, 0.5574], ["O", 0.9454, 0.868, 0.7026], ["O", 0.4795, 0.1395, 0.6538], ["O", 0.0552, 0.6872, 0.5215], ["Si", 0.6135, 0.997, 0.5072], ["Si", 0.0691, 0.372, 0.7841], ["O", 0.2094, 0.5431, 0.5452], ["Si", 0.1066, 0.7272, 0.9325], ["O", 0.999, 0.478, 0.5413], ["O", 0.9191, 0.0606, 0.669], ["O", 0.9619, 0.4655, 0.8872], ["Si", 0.8313, 0.0142, 0.775], ["O", 0.4488, 0.4032, 0.9767], ["Si", 0.1664, 0.2747, 0.6116], ["O", 0.3399, 0.9586, 0.8176], ["O", 0.5685, 0.2638, 0.7132], ["O", 0.533, 0.0483, 0.7218], ["O", 0.891, 0.8527, 0.9823], ["Si", 0.2648, 0.994, 0.7012], ["O", 0.0703, 0.2072, 0.7065], ["O", 0.1819, 0.4916, 0.8731], ["Si", 0.5334, 0.3905, 0.726], ["O", 0.9807, 0.0397, 0.904], ["O", 0.8845, 0.6602, 0.7388], ["O", 0.8539, 0.8244, 0.5804], ["O", 0.0484, 0.3163, 0.5927], ["O", 0.3914, 0.1547, 0.8549], ["O", 0.133, 0.9689, 0.6893], ["O", 0.9414, 0.9877, 0.4847], ["O", 0.8272, 0.1689, 0.5112], ["Si", 0.6833, 0.8647, 0.8684], ["O", 0.6192, 0.6517, 0.9739], ["O", 0.4212, 0.1833, 0.5412], ["O", 0.4412, 0.8389, 0.9599], ["O", 0.3938, 0.6272, 0.5857], ["O", 0.7311, 0.7141, 0.5021], ["Si", 0.6423, 0.1125, 0.9589], ["O", 0.1159, 0.864, 0.9249], ["O", 0.964, 0.4852, 0.6994], ["O", 0.6949, 0.1087, 0.6757], ["O", 0.5824, 0.5444, 0.6173], ["O", 0.9965, 0.6724, 0.9118], ["O", 0.3267, 0.2718, 0.9257], ["O", 0.1672, 0.067, 0.4582], ["Si", 0.7454, 0.2907, 0.5978], ["Si", 0.3732, 0.6276, 0.8075], ["Si", 0.7525, 0.7432, 0.593], ["O", 0.8331, 0.38, 0.5785], ["O", 0.7229, 0.9614, 0.7519], ["O", 0.1061, 0.3001, 0.9042], ["O", 0.4574, 0.4302, 0.4663], ["Si", 0.1935, 0.2825, 0.9396], ["Si", 0.648, 0.4686, 0.6499], ["O", 0.1674, 0.8557, 0.4862], ["O", 0.6043, 0.8496, 0.9067], ["O", 0.7864, 0.1108, 0.8049], ["O", 0.8805, 0.704, 0.8283], ["Si", 0.5692, 0.1454, 0.6903], ["O", 0.3474, 0.7467, 0.785], ["O", 0.225, 0.414, 0.9586], ["O", 0.5529, 0.9433, 0.6335], ["O", 0.5235, 0.3861, 0.8418], ["O", 0.9698, 0.294, 0.7664], ["O", 0.6134, 0.2437, 0.9501], ["Si", 0.4362, 0.0174, 0.6368], ["O", 0.0364, 0.5039, 0.7749], ["O", 0.5954, 0.5315, 0.5275], ["O", 0.51, 0.8894, 0.7715], ["O", 0.8527, 0.2457, 0.7007], ["O", 0.2576, 0.2857, 0.5003], ["Si", 0.4947, 0.9157, 0.9251], ["O", 0.0088, 0.9089, 0.6275], ["O", 0.8905, 0.9108, 0.7983], ["O", 0.7409, 0.9643, 0.5212], ["O", 0.6588, 0.344, 0.6303], ["Si", 0.6799, 0.635, 0.5349], ["Si", 0.0923, 0.5533, 0.5188], ["Si", 0.9543, 0.7342, 0.7048], ["O", 0.5972, 0.191, 0.8318], ["O", 0.9722, 0.5048, 0.62], ["Si", 0.1764, 0.2044, 0.6772], ["O", 0.9142, 0.2155, 0.9461], ["O", 0.2031, 0.328, 0.6559], ["O", 0.6136, 0.1306, 0.4962], ["Si", 0.9535, 0.2062, 0.7306], ["O", 0.2238, 0.6655, 0.9193], ["O", 0.0758, 0.6727, 0.7187], ["O", 0.1489, 0.1484, 0.6328]]}, "structure_after_r2scan_melt": {"lattice_angstrom": [[11.782, 0.0, 0.0], [0.0, 11.782, 0.0], [0.0, 0.0, 33.863]], "sites_fractional": [["Ga", 0.0005, 0.011, 0.4335], ["In", 0.2412, 0.1738, 0.4532], ["Ga", 0.0843, 0.4766, 0.4365], ["In", 0.2483, 0.754, 0.4302], ["Ga", 0.4946, 0.9728, 0.4365], ["In", 0.7915, 0.2565, 0.4472], ["Ga", 0.5323, 0.52, 0.4186], ["In", 0.7329, 0.7382, 0.4362], ["As", 0.1592, 0.34, 0.3911], ["As", 0.3934, 0.1218, 0.3993], ["As", 0.1127, 0.8771, 0.3897], ["As", 0.3882, 0.6304, 0.3888], ["As", 0.6372, 0.3639, 0.395], ["As", 0.8881, 0.1386, 0.3911], ["As", 0.6206, 0.8715, 0.3912], ["As", 0.8787, 0.6311, 0.3907], ["Ga", 0.0097, 0.2581, 0.3496], ["In", 0.2579, 0.0065, 0.3497], ["Ga", 0.0006, 0.7539, 0.3474], ["In", 0.2519, 0.4944, 0.347], ["Ga", 0.5032, 0.2501, 0.3502], ["In", 0.7521, 0.0062, 0.3494], ["Ga", 0.5062, 0.7577, 0.3457], ["In", 0.7468, 0.5004, 0.3476], ["As", 0.1151, 0.125, 0.3044], ["As", 0.385, 0.375, 0.3044], ["As", 0.1151, 0.625, 0.3044], ["As", 0.385, 0.875, 0.3044], ["As", 0.6151, 0.125, 0.3044], ["As", 0.885, 0.375, 0.3044], ["As", 0.6151, 0.625, 0.3044], ["As", 0.885, 0.875, 0.3044], ["Ga", 0.0, 0.0, 0.2609], ["In", 0.25, 0.25, 0.2609], ["Ga", 0.0, 0.5, 0.2609], ["In", 0.25, 0.75, 0.2609], ["Ga", 0.5, 0.0, 0.2609], ["In", 0.75, 0.25, 0.2609], ["Ga", 0.5, 0.5, 0.2609], ["In", 0.75, 0.75, 0.2609], ["As", 0.1151, 0.375, 0.2174], ["As", 0.385, 0.125, 0.2174], ["As", 0.1151, 0.875, 0.2174], ["As", 0.385, 0.625, 0.2174], ["As", 0.6151, 0.375, 0.2174], ["As", 0.885, 0.125, 0.2174], ["As", 0.6151, 0.875, 0.2174], ["As", 0.885, 0.625, 0.2174], ["Ga", 0.0, 0.25, 0.174], ["In", 0.25, 0.0, 0.174], ["Ga", 0.0, 0.75, 0.174], ["In", 0.25, 0.5, 0.174], ["Ga", 0.5, 0.25, 0.174], ["In", 0.75, 0.0, 0.174], ["Ga", 0.5, 0.75, 0.174], ["In", 0.75, 0.5, 0.174], ["As", 0.1151, 0.125, 0.1305], ["As", 0.385, 0.375, 0.1305], ["As", 0.1151, 0.625, 0.1305], ["As", 0.385, 0.875, 0.1305], ["As", 0.6151, 0.125, 0.1305], ["As", 0.885, 0.375, 0.1305], ["As", 0.6151, 0.625, 0.1305], ["As", 0.885, 0.875, 0.1305], ["Ga", 0.0234, 0.0244, 0.0753], ["In", 0.2364, 0.2556, 0.0816], ["Ga", 0.9905, 0.505, 0.0877], ["In", 0.2559, 0.7486, 0.0877], ["Ga", 0.4978, 0.011, 0.0851], ["In", 0.7479, 0.2494, 0.0883], ["Ga", 0.496, 0.5026, 0.0914], ["In", 0.7528, 0.7532, 0.0884], ["As", 0.0847, 0.3803, 0.0419], ["As", 0.4086, 0.1494, 0.0354], ["As", 0.1276, 0.8689, 0.0403], ["As", 0.3756, 0.6062, 0.0441], ["As", 0.618, 0.392, 0.0473], ["As", 0.8697, 0.1216, 0.0404], ["As", 0.6049, 0.8702, 0.0436], ["As", 0.8858, 0.6377, 0.0391], ["Ga", 0.0073, 0.2139, 0.9978], ["In", 0.2328, 0.0435, 0.0082], ["Ga", 0.0143, 0.7554, 0.9959], ["In", 0.2047, 0.5236, 0.0053], ["Ga", 0.5358, 0.2907, 0.9941], ["In", 0.7248, 0.0118, 0.0025], ["Ga", 0.4876, 0.7406, 0.0063], ["In", 0.7211, 0.534, 0.0028], ["O", 0.2284, 0.1346, 0.6482], ["O", 0.7317, 0.6276, 0.9057], ["O", 0.4901, 0.7197, 0.5109], ["O", 0.7856, 0.1458, 0.7725], ["O", 0.7465, 0.6188, 0.7922], ["O", 0.1823, 0.1073, 0.7291], ["O", 0.3526, 0.6216, 0.7821], ["O", 0.5207, 0.6541, 0.8968], ["O", 0.5003, 0.9243, 0.7234], ["Si", 0.8615, 0.8573, 0.4983], ["Si", 0.6142, 0.1114, 0.5023], ["O", 0.6039, 0.6559, 0.9719], ["O", 0.1978, 0.1411, 0.89], ["O", 0.6501, 0.4553, 0.7573], ["Si", 0.9876, 0.8561, 0.9112], ["Si", 0.3898, 0.8091, 0.503], ["O", 0.7142, 0.8412, 0.8343], ["O", 0.278, 0.5252, 0.5203], ["Si", 0.0947, 0.2966, 0.5905], ["Si", 0.7782, 0.2974, 0.9425], ["Si", 0.3845, 0.4477, 0.534], ["O", 0.3163, 0.8044, 0.7406], ["Si", 0.7425, 0.7945, 0.6846], ["O", 0.3357, 0.6141, 0.8581], ["O", 0.8955, 0.8507, 0.8759], ["Si", 0.3833, 0.8631, 0.705], ["Si", 0.2705, 0.1183, 0.8506], ["Si", 0.7987, 0.0235, 0.5626], ["O", 0.1214, 0.6456, 0.9672], ["O", 0.2791, 0.9707, 0.5998], ["O", 0.3856, 0.8915, 0.5397], ["Si", 0.8307, 0.5387, 0.9145], ["Si", 0.6641, 0.3135, 0.8587], ["O", 0.6748, 0.7652, 0.5887], ["Si", 0.3845, 0.6557, 0.8998], ["Si", 0.5706, 0.6105, 0.5043], ["Si", 0.6954, 0.1951, 0.6756], ["Si", 0.9748, 0.3878, 0.511], ["O", 0.1939, 0.3814, 0.6089], ["Si", 0.6568, 0.58, 0.6479], ["O", 0.7523, 0.2877, 0.8941], ["O", 0.9336, 0.6013, 0.9374], ["O", 0.2361, 0.4022, 0.9637], ["Si", 0.6503, 0.5195, 0.7999], ["Si", 0.3643, 0.9122, 0.8221], ["O", 0.4874, 0.8505, 0.8318], ["O", 0.3185, 0.1165, 0.5042], ["Si", 0.4139, 0.3361, 0.8597], ["O", 0.7395, 0.8033, 0.4916], ["O", 0.6791, 0.609, 0.532], ["O", 0.0845, 0.3941, 0.4821], ["O", 0.6319, 0.8247, 0.9214], ["O", 0.3512, 0.5701, 0.9352], ["O", 0.5035, 0.9137, 0.6054], ["O", 0.7339, 0.0706, 0.6925], ["O", 0.648, 0.4738, 0.6773], ["Si", 0.8501, 0.8704, 0.8322], ["O", 0.946, 0.5231, 0.4182], ["Si", 0.5056, 0.0135, 0.7591], ["Si", 0.9015, 0.1743, 0.6265], ["Si", 0.2539, 0.1068, 0.6013], ["O", 0.6142, 0.9987, 0.7955], ["Si", 0.0075, 0.5002, 0.8543], ["Si", 0.3484, 0.4292, 0.9399], ["O", 0.3903, 0.8583, 0.4578], ["O", 0.6099, 0.6057, 0.4576], ["O", 0.6393, 0.8545, 0.6602], ["Si", 0.6224, 0.689, 0.9251], ["O", 0.1077, 0.1363, 0.0396], ["O", 0.6876, 0.0293, 0.9452], ["Si", 0.3803, 0.8826, 0.5874], ["O", 0.363, 0.1701, 0.5819], ["O", 0.6067, 0.0024, 0.8741], ["O", 0.7245, 0.0871, 0.5296], ["Si", 0.8184, 0.708, 0.7663], ["O", 0.5314, 0.6292, 0.6371], ["O", 0.195, 0.1003, 0.8111], ["O", 0.424, 0.4278, 0.8233], ["Si", 0.3381, 0.5355, 0.8194], ["O", 0.177, 0.2882, 0.7737], ["O", 0.1117, 0.1254, 0.9638], ["O", 0.9181, 0.5151, 0.5147], ["O", 0.3996, 0.7609, 0.6749], ["O", 0.2664, 0.741, 0.5032], ["O", 0.9362, 0.0873, 0.6625], ["O", 0.3782, 0.34, 0.6496], ["O", 0.8661, 0.9183, 0.542], ["Si", 0.3899, 0.1895, 0.5346], ["Si", 0.0308, 0.6047, 0.7735], ["O", 0.0928, 0.6297, 0.5377], ["Si", 0.0634, 0.6285, 0.9235], ["O", 0.1572, 0.6105, 0.4589], ["O", 0.7789, 0.2259, 0.6394], ["O", 0.7786, 0.445, 0.9447], ["Si", 0.8977, 0.0683, 0.7748], ["O", 0.3341, 0.3825, 0.8945], ["Si", 0.318, 0.4332, 0.6204], ["O", 0.3294, 0.9955, 0.8575], ["O", 0.4981, 0.3564, 0.7145], ["O", 0.3763, 0.1771, 0.7032], ["O", 0.9438, 0.8387, 0.9558], ["Si", 0.1419, 0.1569, 0.7716], ["O", 0.064, 0.4758, 0.7597], ["O", 0.1373, 0.6901, 0.7673], ["Si", 0.6278, 0.3974, 0.7161], ["O", 0.2504, 0.9734, 0.9408], ["O", 0.906, 0.9949, 0.7343], ["O", 0.7194, 0.9786, 0.5991], ["O", 0.3618, 0.3203, 0.5215], ["O", 0.3616, 0.2189, 0.8432], ["O", 0.0071, 0.1482, 0.7763], ["O", 0.5661, 0.9965, 0.4827], ["O", 0.6448, 0.1974, 0.4672], ["Si", 0.6051, 0.9181, 0.8373], ["O", 0.6747, 0.2544, 0.9697], ["O", 0.1468, 0.1709, 0.58], ["O", 0.3768, 0.8244, 0.9819], ["O", 0.3986, 0.4517, 0.5816], ["O", 0.9491, 0.7462, 0.4993], ["Si", 0.5998, 0.9598, 0.9203], ["O", 0.0731, 0.7508, 0.9012], ["O", 0.7431, 0.7799, 0.7337], ["O", 0.5631, 0.202, 0.6627], ["O", 0.3578, 0.7511, 0.6014], ["O", 0.8825, 0.4895, 0.8742], ["O", 0.0391, 0.3826, 0.8316], ["O", 0.0982, 0.0882, 0.4622], ["Si", 0.738, 0.6501, 0.5729], ["Si", 0.2672, 0.7296, 0.7758], ["Si", 0.6347, 0.878, 0.6127], ["O", 0.7139, 0.5533, 0.6053], ["O", 0.558, 0.1433, 0.7542], ["O", 0.0527, 0.9766, 0.9059], ["O", 0.8752, 0.3048, 0.4967], ["Si", 0.147, 0.0591, 0.9243], ["Si", 0.4006, 0.6713, 0.6382], ["O", 0.8967, 0.9329, 0.4614], ["O", 0.3425, 0.7853, 0.907], ["O", 0.6477, 0.21, 0.8261], ["O", 0.8865, 0.7895, 0.7964], ["Si", 0.4537, 0.2707, 0.6808], ["O", 0.2701, 0.8199, 0.8128], ["O", 0.4653, 0.3867, 0.9597], ["O", 0.3092, 0.9645, 0.6877], ["O", 0.6956, 0.4254, 0.8332], ["O", 0.0028, 0.6005, 0.8211], ["O", 0.4656, 0.9692, 0.9309], ["Si", 0.2693, 0.0972, 0.6915], ["O", 0.9239, 0.6403, 0.7456], ["O", 0.8731, 0.6668, 0.5663], ["O", 0.394, 0.0005, 0.7852], ["O", 0.7119, 0.2886, 0.711], ["O", 0.0296, 0.35, 0.5532], ["Si", 0.3592, 0.886, 0.9394], ["O", 0.8873, 0.1072, 0.5849], ["O", 0.8815, 0.9967, 0.8152], ["O", 0.525, 0.1697, 0.5328], ["O", 0.3182, 0.5612, 0.6407], ["Si", 0.9569, 0.6386, 0.5293], ["Si", 0.1948, 0.6215, 0.506], ["Si", 0.858, 0.0073, 0.6899], ["O", 0.5396, 0.3208, 0.8784], ["O", 0.7466, 0.6657, 0.6686], ["Si", 0.1235, 0.3988, 0.7932], ["O", 0.9018, 0.2605, 0.9562], ["O", 0.2185, 0.4748, 0.814], ["O", 0.497, 0.4961, 0.5127], ["Si", 0.6596, 0.1407, 0.787], ["O", 0.0953, 0.5324, 0.8908], ["O", 0.8485, 0.8775, 0.6744], ["O", 0.9978, 0.2704, 0.624]]}, "structure_after_r2scan": {"lattice_angstrom": [[11.782, 0.0, 0.0], [0.0, 11.782, 0.0], [0.0, 0.0, 33.863]], "sites_fractional": [["Ga", 0.9995, 0.0037, 0.4336], ["In", 0.2244, 0.1817, 0.4542], ["Ga", 0.0771, 0.4694, 0.4376], ["In", 0.2456, 0.7463, 0.4316], ["Ga", 0.4848, 0.9711, 0.4373], ["In", 0.7965, 0.2483, 0.4474], ["Ga", 0.5333, 0.5119, 0.4178], ["In", 0.7277, 0.7411, 0.4355], ["As", 0.156, 0.3399, 0.391], ["As", 0.384, 0.1207, 0.3996], ["As", 0.112, 0.8722, 0.3909], ["As", 0.3856, 0.6252, 0.3886], ["As", 0.6338, 0.3533, 0.3948], ["As", 0.8903, 0.1321, 0.3906], ["As", 0.6106, 0.8711, 0.3901], ["As", 0.8737, 0.6271, 0.3924], ["Ga", 0.0069, 0.2552, 0.3485], ["In", 0.2544, 0.0037, 0.3501], ["Ga", 0.9992, 0.7478, 0.3478], ["In", 0.2486, 0.4938, 0.3469], ["Ga", 0.498, 0.2449, 0.3506], ["In", 0.7505, 0.0037, 0.3495], ["Ga", 0.5017, 0.7521, 0.3455], ["In", 0.7459, 0.4948, 0.3478], ["As", 0.1151, 0.125, 0.3044], ["As", 0.385, 0.375, 0.3044], ["As", 0.1151, 0.625, 0.3044], ["As", 0.385, 0.875, 0.3044], ["As", 0.6151, 0.125, 0.3044], ["As", 0.885, 0.375, 0.3044], ["As", 0.6151, 0.625, 0.3044], ["As", 0.885, 0.875, 0.3044], ["Ga", 0.0, 0.0, 0.2609], ["In", 0.25, 0.25, 0.2609], ["Ga", 0.0, 0.5, 0.2609], ["In", 0.25, 0.75, 0.2609], ["Ga", 0.5, 0.0, 0.2609], ["In", 0.75, 0.25, 0.2609], ["Ga", 0.5, 0.5, 0.2609], ["In", 0.75, 0.75, 0.2609], ["As", 0.1151, 0.375, 0.2174], ["As", 0.385, 0.125, 0.2174], ["As", 0.1151, 0.875, 0.2174], ["As", 0.385, 0.625, 0.2174], ["As", 0.6151, 0.375, 0.2174], ["As", 0.885, 0.125, 0.2174], ["As", 0.6151, 0.875, 0.2174], ["As", 0.885, 0.625, 0.2174], ["Ga", 0.0, 0.25, 0.174], ["In", 0.25, 0.0, 0.174], ["Ga", 0.0, 0.75, 0.174], ["In", 0.25, 0.5, 0.174], ["Ga", 0.5, 0.25, 0.174], ["In", 0.75, 0.0, 0.174], ["Ga", 0.5, 0.75, 0.174], ["In", 0.75, 0.5, 0.174], ["As", 0.1151, 0.125, 0.1305], ["As", 0.385, 0.375, 0.1305], ["As", 0.1151, 0.625, 0.1305], ["As", 0.385, 0.875, 0.1305], ["As", 0.6151, 0.125, 0.1305], ["As", 0.885, 0.375, 0.1305], ["As", 0.6151, 0.625, 0.1305], ["As", 0.885, 0.875, 0.1305], ["Ga", 0.0212, 0.0184, 0.0762], ["In", 0.2358, 0.2528, 0.08], ["Ga", 0.9929, 0.5037, 0.0866], ["In", 0.2529, 0.7469, 0.0874], ["Ga", 0.4965, 0.0065, 0.0852], ["In", 0.75, 0.2523, 0.0879], ["Ga", 0.4946, 0.5018, 0.0909], ["In", 0.749, 0.7587, 0.0875], ["As", 0.0838, 0.3755, 0.0406], ["As", 0.4069, 0.1456, 0.0354], ["As", 0.1231, 0.8636, 0.0398], ["As", 0.3797, 0.6108, 0.0447], ["As", 0.6152, 0.3885, 0.0478], ["As", 0.8679, 0.1195, 0.0421], ["As", 0.6113, 0.8813, 0.0421], ["As", 0.8846, 0.6359, 0.0404], ["Ga", 0.0091, 0.2004, 0.9965], ["In", 0.2335, 0.0325, 0.0084], ["Ga", 0.0129, 0.7429, 0.996], ["In", 0.2162, 0.5118, 0.0049], ["Ga", 0.5341, 0.2828, 0.9935], ["In", 0.7115, 0.0421, 0.9989], ["Ga", 0.4969, 0.7409, 0.0078], ["In", 0.7239, 0.5287, 0.0041], ["O", 0.2344, 0.1179, 0.6477], ["O", 0.7395, 0.6147, 0.9106], ["O", 0.4909, 0.7068, 0.5074], ["O", 0.7865, 0.1256, 0.7687], ["O", 0.7477, 0.6034, 0.7942], ["O", 0.1841, 0.0926, 0.7281], ["O", 0.3513, 0.6017, 0.781], ["O", 0.5262, 0.6409, 0.9006], ["O", 0.4992, 0.905, 0.7241], ["Si", 0.8635, 0.8438, 0.4984], ["Si", 0.6158, 0.0946, 0.5015], ["O", 0.6102, 0.6538, 0.9745], ["O", 0.1947, 0.1208, 0.8884], ["O", 0.6633, 0.4347, 0.7582], ["Si", 0.9904, 0.8381, 0.9106], ["Si", 0.3918, 0.7991, 0.502], ["O", 0.7197, 0.823, 0.8334], ["O", 0.2797, 0.5163, 0.522], ["Si", 0.1, 0.2789, 0.5906], ["Si", 0.7772, 0.2801, 0.9426], ["Si", 0.3855, 0.4372, 0.5339], ["O", 0.3094, 0.7855, 0.7396], ["Si", 0.7492, 0.7738, 0.6849], ["O", 0.3509, 0.5972, 0.857], ["O", 0.8999, 0.8369, 0.8745], ["Si", 0.3818, 0.8443, 0.7056], ["Si", 0.2676, 0.0957, 0.849], ["Si", 0.8021, 0.0079, 0.5628], ["O", 0.1232, 0.6341, 0.9685], ["O", 0.2857, 0.9537, 0.6003], ["O", 0.3901, 0.8786, 0.5399], ["Si", 0.8341, 0.519, 0.9167], ["Si", 0.664, 0.2966, 0.8582], ["O", 0.6754, 0.7481, 0.5883], ["Si", 0.3897, 0.6413, 0.8993], ["Si", 0.5712, 0.597, 0.5025], ["Si", 0.7, 0.179, 0.6741], ["Si", 0.9803, 0.3699, 0.5112], ["O", 0.1995, 0.3653, 0.6077], ["Si", 0.6623, 0.561, 0.647], ["O", 0.7478, 0.2671, 0.8953], ["O", 0.9371, 0.5791, 0.94], ["O", 0.2512, 0.3822, 0.9665], ["Si", 0.6404, 0.5101, 0.8004], ["Si", 0.3677, 0.8916, 0.8219], ["O", 0.4911, 0.8324, 0.8304], ["O", 0.3162, 0.1094, 0.4999], ["Si", 0.4137, 0.3114, 0.8593], ["O", 0.7368, 0.7954, 0.4918], ["O", 0.6773, 0.5944, 0.5316], ["O", 0.0838, 0.3701, 0.4794], ["O", 0.6467, 0.8154, 0.9215], ["O", 0.348, 0.5542, 0.9334], ["O", 0.5111, 0.9023, 0.6048], ["O", 0.7384, 0.0525, 0.6895], ["O", 0.6569, 0.4577, 0.6773], ["Si", 0.8549, 0.8524, 0.8302], ["O", 0.9377, 0.5234, 0.4223], ["Si", 0.5062, 0.9967, 0.7589], ["Si", 0.9061, 0.1571, 0.6251], ["Si", 0.2592, 0.0906, 0.601], ["O", 0.6178, 0.98, 0.7934], ["Si", 0.0097, 0.4781, 0.8562], ["Si", 0.3544, 0.4131, 0.9383], ["O", 0.3839, 0.8549, 0.458], ["O", 0.6137, 0.5939, 0.4562], ["O", 0.6453, 0.8354, 0.6608], ["Si", 0.6306, 0.6815, 0.9271], ["O", 0.1105, 0.1274, 0.0397], ["O", 0.6897, 0.025, 0.9409], ["Si", 0.3877, 0.8676, 0.5874], ["O", 0.3651, 0.1505, 0.5785], ["O", 0.6112, 0.9842, 0.8709], ["O", 0.7205, 0.0656, 0.531], ["Si", 0.8205, 0.6848, 0.7665], ["O", 0.5351, 0.6097, 0.6389], ["O", 0.194, 0.074, 0.8093], ["O", 0.4259, 0.4027, 0.8235], ["Si", 0.349, 0.5162, 0.8187], ["O", 0.1816, 0.2702, 0.7761], ["O", 0.1141, 0.1109, 0.9628], ["O", 0.9339, 0.5021, 0.5132], ["O", 0.403, 0.7449, 0.6746], ["O", 0.2677, 0.7313, 0.5002], ["O", 0.9416, 0.0624, 0.6587], ["O", 0.3862, 0.3263, 0.6482], ["O", 0.8737, 0.9089, 0.5407], ["Si", 0.39, 0.1779, 0.5315], ["Si", 0.0331, 0.5836, 0.7748], ["O", 0.0964, 0.6286, 0.5395], ["Si", 0.0657, 0.6108, 0.9251], ["O", 0.1554, 0.5955, 0.4609], ["O", 0.785, 0.2112, 0.6384], ["O", 0.7758, 0.4263, 0.9476], ["Si", 0.901, 0.0508, 0.7731], ["O", 0.3361, 0.3596, 0.8945], ["Si", 0.3234, 0.4177, 0.62], ["O", 0.33, 0.9742, 0.8574], ["O", 0.504, 0.3416, 0.7136], ["O", 0.3804, 0.1604, 0.7022], ["O", 0.9441, 0.8217, 0.9552], ["Si", 0.1442, 0.1397, 0.7709], ["O", 0.0709, 0.4561, 0.7619], ["O", 0.1367, 0.6724, 0.769], ["Si", 0.6363, 0.3815, 0.7164], ["O", 0.2549, 0.9585, 0.9415], ["O", 0.9126, 0.9794, 0.7329], ["O", 0.7282, 0.9588, 0.6001], ["O", 0.3574, 0.3104, 0.5209], ["O", 0.3582, 0.1956, 0.8421], ["O", 0.0083, 0.1335, 0.7756], ["O", 0.5567, 0.981, 0.4841], ["O", 0.6546, 0.1693, 0.4645], ["Si", 0.6097, 0.8984, 0.8347], ["O", 0.6772, 0.2342, 0.9726], ["O", 0.151, 0.1527, 0.58], ["O", 0.3848, 0.8131, 0.9801], ["O", 0.4023, 0.4399, 0.5812], ["O", 0.9469, 0.7314, 0.4989], ["Si", 0.6057, 0.9464, 0.9173], ["O", 0.0736, 0.7305, 0.9018], ["O", 0.7466, 0.7551, 0.7331], ["O", 0.5671, 0.1874, 0.6608], ["O", 0.3687, 0.7342, 0.6003], ["O", 0.8859, 0.4651, 0.8773], ["O", 0.0434, 0.3608, 0.8336], ["O", 0.0862, 0.09, 0.4638], ["Si", 0.7369, 0.6334, 0.5724], ["Si", 0.2663, 0.7093, 0.7754], ["Si", 0.6403, 0.8608, 0.6132], ["O", 0.7146, 0.532, 0.6041], ["O", 0.5576, 0.125, 0.7536], ["O", 0.0557, 0.9578, 0.906], ["O", 0.8747, 0.2937, 0.4979], ["Si", 0.1505, 0.0405, 0.9239], ["Si", 0.4058, 0.6553, 0.6382], ["O", 0.8959, 0.918, 0.4601], ["O", 0.3446, 0.7708, 0.9059], ["O", 0.6578, 0.1914, 0.8257], ["O", 0.8936, 0.7713, 0.7949], ["Si", 0.4587, 0.2551, 0.6802], ["O", 0.2748, 0.7967, 0.8129], ["O", 0.4759, 0.3764, 0.9565], ["O", 0.3106, 0.9489, 0.6882], ["O", 0.6901, 0.4116, 0.8347], ["O", 0.0038, 0.5759, 0.8223], ["O", 0.4722, 0.9532, 0.9288], ["Si", 0.2734, 0.0805, 0.6914], ["O", 0.9268, 0.6166, 0.7469], ["O", 0.8725, 0.6504, 0.5662], ["O", 0.3945, 0.9805, 0.7852], ["O", 0.7152, 0.2692, 0.7099], ["O", 0.0377, 0.3352, 0.5533], ["Si", 0.3646, 0.8717, 0.9382], ["O", 0.8904, 0.0971, 0.5825], ["O", 0.8829, 0.9793, 0.8137], ["O", 0.5252, 0.1647, 0.5281], ["O", 0.3213, 0.5448, 0.6407], ["Si", 0.9597, 0.6274, 0.5298], ["Si", 0.1958, 0.6128, 0.5072], ["Si", 0.8626, 0.989, 0.6882], ["O", 0.538, 0.2897, 0.877], ["O", 0.7533, 0.6492, 0.6661], ["Si", 0.1305, 0.3816, 0.7962], ["O", 0.9012, 0.2385, 0.9552], ["O", 0.2241, 0.4601, 0.8168], ["O", 0.4951, 0.4839, 0.5097], ["Si", 0.6624, 0.1238, 0.7859], ["O", 0.0968, 0.5141, 0.8925], ["O", 0.8552, 0.8571, 0.6748], ["O", 0.0025, 0.2546, 0.6238]]}, "definitions": "The barrier for holes is the channel's valence edge less the insulator's, and that for electrons is the insulator's conduction edge less the channel's. By our own rule, the glass's valence edge passes over one filled level for every 20 anions, which in oxides usually puts it 0.2 to 0.7 eV under the highest, and with nitrogen can put it further. Its conduction edge passes over up to as many empty levels that are spread over fewer than ten atoms.", "run_times": ["r²SCAN and HSE06 on the channel's crystal in our DFT code (8 atoms): 279 s on 16 vCPUs (AMD EPYC).", "melt, quench and vibrations of the glass with PET-MAD, 6 runs (117 atoms): 2,438 to 2,602 s each on 4 vCPUs (AMD EPYC).", "r²SCAN relaxation of the glass in our DFT code, 6 runs (117 atoms): 114 to 294 s each on 16 vCPUs (AMD EPYC, Intel Xeon).", "levels of the glass in our DFT code, once with HSE06 and twice with dielectric-dependent PBE0, 6 runs (117 atoms): 205 to 374 s each on 16 vCPUs (AMD EPYC, Intel Xeon).", "melt and quench of the insulator on the channel with PET-MAD, 4 runs (259 atoms): 742 to 1,408 s each on 16 vCPUs (AMD EPYC, Intel Xeon).", "r²SCAN dynamics of the stack in our DFT code, 156 runs (259 atoms): 1,006 to 3,681 s each on 16 vCPUs (AMD EPYC, Intel Xeon).", "r²SCAN relaxation of the stack in our DFT code, 8 runs (259 atoms): 210 to 949 s each on 16 vCPUs (AMD EPYC, Intel Xeon)."]}